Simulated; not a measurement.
{"film": "amorphous In–Ga oxide (In:Ga = 1:1)", "defect": "one added H", "series": "Added H atoms in amorphous In–Ga oxide (In:Ga = 1:1), from site to site", "method": "Plane-wave PAW DFT in our DFT code, at the one k-point (¼, ¼, ¼) and at the film's own fixed lattice. r²SCAN found the structures, with the middle of a smooth cutoff at 330 eV in the searches and then at 540 eV. HSE06, DD-PBE0 and HISS are single points at those structures, at 510 eV. DD-PBE0 has 1/ε∞ = 0.275 of exact exchange, by the film's calculated ε∞, and HISS is a double range-separated hybrid. An even number of electrons was relaxed without spin, and then tested for a lower magnetic state in r²SCAN, but in the hybrids only at saddles with a narrow gap. \"HSE06, relaxed\" is no single point, but has each structure converged again in HSE06. At each charge DFT relaxed starting structures about the site, and for a full shell that stayed there a learned potential proposed more. The lowest form at the site was taken, which needn't be the lowest in the cell. Where hops were searched, it then settled, step by step, into any lower minimum that it reaches with its electrons kept, either over less than 0.2 eV or, if that minimum is no hop away, by a way no higher than its lowest hop. Values are for the settled form unless they say otherwise. H was searched throughout one sphere, of radius 3.5 Å about an O, so its forms lie at different places. At +1 it's a hydroxyl. At −1 it was searched as H⁻ on metal, and separately as a hydroxyl beside two electrons that metals trap within 4.2 Å of the H, and a level takes the lower of those in each method unless it says otherwise. That second search mostly began by drawing two metals together as the O between them made way. It had no learned potential, hops or settling, so how fast its form arises is unknown, and charge 0 wasn't started from it. A formation energy has the Fermi level at the conduction edge, counts O from ½O₂ and H from ½H₂ at rest, and has Kumagai and Oba's correction for a charge's images. A level (q/q′) is the Fermi level at which those charges tie. Levels are counted from the same method's conduction edge in the perfect cell, with its atoms at rest, so a negative one is in the gap and a positive one in the band. That edge is at Γ, from a 2×2×2 mesh. Electrons that spread over more than a quarter of the atoms are the band's, and give no value. Atoms' shares and charges, lengths and harmonic wavenumbers are r²SCAN's. A free energy adds the ideal gas and three modes for each atom that comes or goes, and no other change in the film's vibrations or edges. To see whether the glass itself had relaxed, each full shell's form was undone, with any missing O put back in the best of up to 25 holes. A form one hop away wasn't, and may include such a gain. It's the end of one of the lowest few hops, and others may end lower. In, Ga and Zn count as bonded to O within 2.65, 2.35 and 2.5 Å, and to H within 2.45, 2.2 and 2.25. A bond to O is broken or made if it passes that by 0.15 Å on both sides. Coordinates are in Å from the O, the vacant site, the H or the middle of two H.", "film's_making": "The film is modelled by 8 cubic, periodic and stoichiometric cells of 180 atoms, with no surface and no hydrogen of their own. A learned potential cooled each from a melt, at 10 K/ps from 1,900 to 700 K, at no pressure. r²SCAN relaxed the cells to zero pressure, though a cube keeps a shear stress of about 1 GPa, and aged them: it put a vacancy (neutral, and +2) or a proton at each O, or a hydride beside each metal atom, relaxed, undid that and relaxed again, and kept any form that was over 0.04 eV lower with no O–O or metal–metal bond. A wider search can still find lower ones. A sputtered or ALD film isn't made so, and its structure may differ.", "known_errors": "At 34 sites r²SCAN's search was repeated with twice the effort and another seed. Of their 60 forms, 49 kept their energy within 0.05 eV. Seven came out lower, by up to 0.4 eV (about 30% of r²SCAN's gap), and four higher, by up to 0.75. Forms in five compositions were relaxed again in cells eight times as large, in r²SCAN at the lower cutoff and with no new search. Some bare vacancies then gave their electrons to the band, and fell by 0.4 to 1.5 eV (30% of r²SCAN's gap or more), so the small cell can hold forms that a film wouldn't. They were all three neutral ones whose filled level lay within 0.3 eV of the conduction edge, three of 13 from there to 0.7, and seven of nine at +1 within 0.6, but none of 13 deeper forms. With electrons kept at the defect, 39 levels moved by 0.05 eV (root mean square; 4% of that gap), and 81 formation energies by 0.06, but 20 others, in which more than five atoms move over 0.5 Å, by 0.18 (15%). At the same structures, 16 r²SCAN levels differed in VASP by 0.04 eV, and 40 formation energies by 0.07 (root mean squares; 3 and 5% of the gap). From each method's conduction edge, 29 levels lay on average 0.57 eV higher in r²SCAN than in the RPA with G₀W₀'s edge, and 0.40 higher in HSE06 (19 and 14% of G₀W₀'s gap). DD-PBE0's and HISS's differed from the RPA's by 2 and 5% of it (root mean squares), though their gaps are 17% wider. Those tests were made before the hydroxyl was searched at −1. With about twice the starts its energy stayed within 0.05 eV at 17 of 24 sites, fell at six, by up to 0.3 eV (about 25% of r²SCAN's gap), and rose at one, by 0.4. A site then also starts from the whole cell's other minima, which lowered about one in eight, by a median of 0.3 eV and up to 1.2. Others may be missed by as much. In cells eight times as large, 20 forms with two electrons trapped beside one H were relaxed again too. Five of the nine whose filled level lay over r²SCAN's conduction edge or within 0.3 eV of it gave them to the band, but none of 11 deeper ones. With their electrons kept, their levels moved by 0.05 eV (root mean square; 3% of r²SCAN's gap). With the hydroxyl, 13 r²SCAN levels differed in VASP by 0.02 eV (2% of the gap), and 11 lay on average 0.57 eV over the RPA's, HSE06's 0.36 over, DD-PBE0's 0.04 under and HISS's 0.06 over (19, 12, 1 and 2% of G₀W₀'s gap). The correction for images puts its whole charge at the H, which by a model of two point charges lowers its level by about 0.02 eV.", "lab_check": "We found no measured thermodynamic level or formation energy of this defect in an amorphous film, so those and their trends with composition are unchecked. r²SCAN and HSE06 make H a shallow donor in crystalline ZnO, In₂O₃ and β-Ga₂O₃, as H or muonium is observed to be, while DD-PBE0 and HISS put its (+1/−1) level 0.3 eV under β-Ga₂O₃'s conduction edge. In dense amorphous InGaZnO₄ each method makes the lowest H⁺ stabler than the lowest H⁻ up to the conduction edge, in all eight cells, and in HSE06 no neutral atom was stable at any of 58 sites, as measured carriers and muons imply. A hydroxyl beside two trapped electrons, which was searched after that check, is stabler than the cell's lowest H⁺ at the edge in one of them in DD-PBE0 and HISS, and in none in r²SCAN or HSE06. With no bar set, H⁻'s filled level there (at the 50 or so sites where it stood out from the valence band) was on average 27% shallower in HSE06 than a measured state that grows with H but may be OH's, and 3 to 6% deeper in HISS and DD-PBE0. Five of hydrogen's harmonic wavenumbers in crystalline ZnO and In₂O₃ were 5.3% from measured ones in r²SCAN (root mean square, with the stretches' anharmonicity taken out), which just misses our bar of 5%. HSE06's gap of amorphous InGaZnO₄ is 21% under measured ones, and DD-PBE0's and HISS's are 8 to 9% over.", "cell": {"atoms": "In36 Ga36 O108", "side_Å": 13.23, "film's_density_g/cm³": 6.02}, "site": "cell 6, site 122, an O that was chosen at random, apart from its cell's others", "cell's_gap_eV": {"r²SCAN": 1.8, "HSE06": 2.84, "DD-PBE0": 3.78, "HISS": 3.79, "HSE06, relaxed": 2.9}, "calculated_static_permittivity_in_the_correction": 12.9, "charges": [{"charge": "+1", "starting_structures": "61, of which 14 went to another place or bonding", "hydrogen_is": "a hydroxyl", "hydrogen": [{"nearest_O_Å": 0.979, "next_O_Å": 2.12, "between_those_O_Å": 3.04, "nearest_O's_metals": "Ga at 2.15 Å (5 O), In at 2.16 Å (5 O), In at 2.35 Å (6 O)", "Bader_charge_e": 0.61}], "from_the_chosen_site_Å": 3.02, "film's_change": {"furthest_move": "O by 0.30 Å"}, "atoms_within_3.5_Å_xyz": "H 0.00 0.00 0.00; O -0.59 0.49 0.61; O 0.77 -1.66 -1.06; Ga -0.82 -0.96 2.19; In -1.63 2.03 -0.48; O -1.09 -2.31 0.95; O 1.84 0.85 -2.02; O 0.75 -0.16 2.81; In 0.49 1.99 2.07; O 2.30 1.54 1.13; Ga 2.18 -0.96 -2.02; Ga -0.57 -2.53 -1.94; O -2.45 0.85 -1.96; O -0.08 3.29 0.32; Ga 0.54 -3.26 0.52; O 1.86 -2.38 1.47; In 2.79 -0.49 1.92", "H's_wavenumbers_cm⁻¹": [3501, 1024, 716], "formation_energy_eV": {"r²SCAN": -1.14, "HSE06": -1.02, "DD-PBE0": -0.64, "HISS": -0.77, "HSE06, relaxed": -0.98}, "of_which_the_images'_correction_in_r²SCAN_eV": 0.11, "to_add_for_a_free_energy_eV": {"for its H, against 0.05 bar of H₂": {"100 °C": 0.44, "250 °C": 0.56}}}, {"charge": "0", "searched_without": "any start from the hydroxyl beside trapped electrons, which with one electron may be a form too, and the lowest", "starting_structures": "2, of which 2 gave electrons to the conduction band", "no_form": "r²SCAN found none here, and the hybrids weren't tried."}, {"charge": "−1", "searched_as": "H⁻ on metal", "starting_structures": "45, of which 9 went to another place or bonding and 13 gave electrons to the conduction band", "hydrogen_is": "H on metal", "hydrogen": [{"nearest_O_Å": 2.542, "its_metals": "In at 1.77 Å (5 O), In at 2.15 Å (6 O)", "Bader_charge_e": -0.42}], "from_the_chosen_site_Å": 1.82, "film's_change": {"furthest_move": "O by 1.04 Å", "move_over_0.5_Å": "3 O and 1 Ga", "bonds_broken": "1 In–O and 1 Ga–O", "bonds_made": "5 In–O and 2 Ga–O"}, "atoms_within_3.5_Å_xyz": "H 0.00 0.00 0.00; In 0.49 -0.46 1.63; In 1.14 1.51 -1.00; O 1.71 -0.44 -1.83; O -0.53 0.85 -2.38; Ga 0.02 -0.88 -2.51; O 0.04 2.67 0.38; O 2.12 1.13 1.27; O -1.09 -2.00 -1.55; O -1.46 0.01 2.46; O -2.77 0.77 0.33; O -0.48 -2.52 1.47; O 2.06 -1.87 1.52; In -1.74 2.14 1.58; Ga -3.00 -0.69 1.55", "H's_wavenumbers_cm⁻¹": [1684, 844, 642], "highest_filled_Kohn–Sham_level_with_over_8%_on_H,_where_near_or_over_the_valence_edge_eV": {"r²SCAN": -1.33, "HSE06": -2.19, "DD-PBE0": -3.1, "HISS": -3.01, "HSE06, relaxed": -2.19}, "formation_energy_eV": {"r²SCAN": 1.24, "HSE06": 1.16, "DD-PBE0": 0.75, "HISS": 0.83, "HSE06, relaxed": 1.11}, "of_which_the_images'_correction_in_r²SCAN_eV": 0.07, "to_add_for_a_free_energy_eV": {"for its H, against 0.05 bar of H₂": {"100 °C": 0.31}}}, {"charge": "−1", "searched_as": "a hydroxyl beside two trapped electrons", "starting_structures": "96, of which 47 gave electrons to the conduction band, 22 went to another place or bonding and 5 trapped their charge elsewhere in the film", "hydrogen_is": "a hydroxyl", "hydrogen": [{"nearest_O_Å": 0.976, "next_O_Å": 2.14, "between_those_O_Å": 2.73, "nearest_O's_metals": "In at 2.18 Å (4 O), In at 2.24 Å (6 O), Ga at 2.24 Å (5 O)", "Bader_charge_e": 0.6}], "trapped_electrons": {"of_the_highest_filled_level": "Ga with 3 O has 20% (and gains 0.60 e), In with 4 O has 15% (and gains 0.50 e)", "closest_of_those_metals": "Ga–In at 2.60 Å, against 3.39 in the perfect film"}, "from_the_chosen_site_Å": 3.0, "film's_change": {"furthest_move": "O by 1.69 Å", "move_over_0.5_Å": "1 O, 2 In and 1 Ga", "bonds_broken": "2 In–O and 1 Ga–O", "bonds_made": "1 Ga–O"}, "atoms_within_3.5_Å_xyz": "H 0.00 0.00 0.00; O -0.54 0.41 0.71; O -1.01 -0.60 -1.78; In -2.06 1.15 -0.66; Ga -0.62 -1.25 2.22; In 0.60 1.83 2.00; O -0.83 -2.52 0.91; O 2.04 0.58 -1.91; O 1.23 -2.40 -1.21; O 2.44 1.29 1.17; O 0.93 -0.45 2.82; Ga -0.63 -2.48 -1.82; Ga 2.41 -1.20 -1.92; O 0.15 3.29 0.47", "H's_wavenumbers_cm⁻¹": [3587, 956, 720], "trapped_electrons'_Kohn–Sham_level_eV": {"r²SCAN": -0.45, "HSE06": -1.06, "DD-PBE0": -1.91, "HISS": -1.62, "HSE06, relaxed": -1.12}, "formation_energy_eV": {"r²SCAN": 1.15, "HSE06": 1.04, "DD-PBE0": 0.68, "HISS": 0.89, "HSE06, relaxed": 1.0}, "of_which_the_images'_correction_in_r²SCAN_eV": 0.09, "to_add_for_a_free_energy_eV": {"for its H, against 0.05 bar of H₂": {"100 °C": 0.44}}, "relaxed_at_+1,_in_r²SCAN_at_the_lower_cutoff": {"over_the_form_given_at_+1_eV": 0.0, "film's_furthest_atom_from_its_first_place_Å": 0.3}}], "level_(+1/−1)_from_the_conduction_edge_eV": {"r²SCAN": 1.15, "HSE06": 1.03, "DD-PBE0": 0.66, "HISS": 0.8, "HSE06, relaxed": 0.99}, "that_level_with_each_form_at_−1_eV": {"searched as H⁻ on metal": {"r²SCAN": 1.19, "HSE06": 1.09, "DD-PBE0": 0.7, "HISS": 0.8, "HSE06, relaxed": 1.04}, "searched as a hydroxyl beside two trapped electrons": {"r²SCAN": 1.15, "HSE06": 1.03, "DD-PBE0": 0.66, "HISS": 0.83, "HSE06, relaxed": 0.99}}, "stable_charge_at_the_conduction_edge,_before_any_hop": {"r²SCAN": "+1", "HSE06": "+1", "DD-PBE0": "+1", "HISS": "+1", "HSE06, relaxed": "+1"}, "those_methods_agree_on_it": true, "notes": ["In the first form at −1, the film doesn't go back once the defect is undone, but in r²SCAN stays 0.32 eV over where it began.", "In the second form at −1, a start whose charge was trapped further off, and so doesn't count as this defect's, lay 0.6 eV lower in the search."], "note_on_the_runs": "A run of rough relaxations has up to four, with the time of all and the steps of the longest.", "run_times": ["rough r²SCAN relaxations of a search, in our DFT code, 33 runs (180 to 181 atoms): 53 to 1,085 s each on 8 vCPUs (AMD EPYC, Intel Xeon).", "relaxations with a learned potential, and not DFT, 2 runs (181 atoms): 6 to 8 s each on one shared H100.", "r²SCAN relaxation and single point, in our DFT code, 5 runs (180 to 181 atoms): 299 to 383 s each on 8 vCPUs (AMD EPYC, Intel Xeon).", "single points in HSE06, DD-PBE0, HISS, with the search for lower states, in our DFT code (181 atoms): 42 s on one H100.", "HSE06 relaxation and single point, in our DFT code, 3 runs (180 to 181 atoms): 22 to 28 s each on one H200.", "r²SCAN force constants by finite differences, in our DFT code, 3 runs (181 atoms): 307 to 627 s each on 8 vCPUs (AMD EPYC).", "single points in HSE06, DD-PBE0, HISS, with the search for lower states, in our DFT code, 2 runs (180 to 181 atoms): 44 to 57 s each on one H200.", "the molecule H₂ in each method, in our DFT code (2 atoms): 149 s on 8 vCPUs (AMD EPYC).", "rough r²SCAN relaxations of a search, in our DFT code, 26 runs (180 to 181 atoms): 152 to 3,121 s each on 4 vCPUs (AMD EPYC, Intel Xeon).", "single points in HSE06, DD-PBE0, HISS, with the search for lower states, in our DFT code (181 atoms): 1,003 s on 16 vCPUs (AMD EPYC).", "HSE06 relaxation and single point, in our DFT code (181 atoms): 1,766 s on 16 vCPUs (Intel Xeon).", "single points in r²SCAN, HSE06, DD-PBE0, HISS, with the search for lower states, in our DFT code (180 atoms): 139 s on one H200.", "single points in HSE06, with the search for lower states, in our DFT code (180 atoms): 39 s on one H200."]}